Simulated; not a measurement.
{"formula": "CsGa(SeO4)2", "space_group": "P-3", "property": "effective masses", "method": {"name": "r²SCAN without spin–orbit coupling or phonons, as the bare bands' conductivity masses, averaged over each edge's carriers at 300 K", "program": "The DFT code and BoltzTraP2 26.3.1", "known_error": "We have no test on bands as narrow as its holes', whose masses depend strongly on the functional, and whose real carriers often hop as small polarons, while in our tests the electrons' masses of 12 semiconductors were 8% off HSE06's."}, "notes": ["A carrier's mass is the harmonic mean over directions.", "The distance to the next band is the least at one k-point, among the states within 0.1 eV of the edge.", "The remaining notes are on the crystal's structure and ground state.", "The gap in r²SCAN is typically 20 to 30% too narrow, by our tests."], "values": {"electron_mass_mₑ": 0.63, "electron_masses_by_direction_mₑ": {"in the ab plane": 0.55, "along c": 0.9}, "electron_density_of_states_mass_mₑ": 0.63, "effective_density_of_conduction_states_at_300_K_per_cm3": 1.2e+19, "conduction_bottom_at": "Γ", "distance_to_the_next_conduction_band_eV": 1.19, "hole_mass_mₑ": 4.4, "hole_masses_by_direction_mₑ": {"in the ab plane": 5.7, "along c": 3.0}, "hole_density_of_states_mass_mₑ": 6.6, "effective_density_of_valence_states_at_300_K_per_cm3": 4.3e+20, "valence_top_at": "A", "distance_to_the_next_valence_band_eV": 0.0}, "structure": {"cell": {"a": 4.98, "c": 9.105}, "sites": [["Cs", "1a", 0, 0, 0], ["Ga", "1b", 0, 0, 0.5], ["Se", "2d", "1/3", "2/3", 0.3141], ["O", "2d", "1/3", "2/3", 0.1364], ["O", "6g", 0.0377, 0.3344, 0.3716]], "relaxed_in": "r²SCAN", "starting_structure": "a calculated one, made by putting other elements into a structure from the Materials Project or the Crystallography Open Database and relaxing it with the learned potential PET-OMat"}, "ground_state": {"method": "r²SCAN", "program": "dft", "energy_above_hull_meV_per_atom": 0, "magnetic_order": "none"}, "notes_on_the_results": {"notes": ["Two bands meet at the valence top, to within 5 meV."]}, "run_times": {"this_property": ["r²SCAN single point with band energies (12 atoms, 75 k-points, bands at 58 k-points): 13 s on 4 vCPUs (AMD EPYC).", "r²SCAN single point with band energies, 4 runs (12 atoms, 75 k-points): from 6 s (bands at 83 k-points) to 10 s (bands at 320 k-points) on 16 vCPUs, summing to 31 s.", "BoltzTraP2, band interpolation and Boltzmann transport (12 atoms, 7 bands, 256 irreducible k-points): 7 s on 4 vCPUs (Intel Xeon).", "Together these used 9.6 vCPU-minutes."]}}